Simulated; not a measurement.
{"step": "CH3NC(CH)O* + O* → CH3NC(C)O* + OH*", "face": "Ru(10-11)", "about": "Part of a network of reactions for the thermal atomic layer deposition of Ru on itself. The slab was cut from the crystal at rev-vdW-DF2's lattice (a = 2.711, c = 4.276 Å), and is 6.5 Å thick, with its lowest 50% of atoms held. In rev-vdW-DF2 its surface energy is 10% above that of the lowest face that was tried, (0001). In rev-vdW-DF2's tests of this slab with Cl, CO and an adatom, a finer k-mesh than the energies' moved an energy of adsorption by up to 0.02 eV (1.0%), a wider cell (where the site was the same) by 0.008 eV (0.4%), and more held layers by 0.09 eV (4.8%), where the percentages are of those energies' mean size.", "method": "Plane-wave PAW DFT in our DFT code. rev-vdW-DF2 made the structures and vibrations, from starts that learned potentials proposed, and r²SCAN+rVV10, optB88-vdW and RPBE are single points on those structures. optB88-vdW is close kin to rev-vdW-DF2, so their agreement shows little, and RPBE has no dispersion, so it binds large fragments too weakly. A star marks what is adsorbed. Each fragment is alone in its cell on a clean face, where a film that grows is crowded and rough. Energies are electronic, with no zero-point energy unless they say so. The slab is Ru56, with its lowest 28 atoms held, in a cell of 0.93 nm² by 22.5 Å, with a dipole correction. Its k-mesh is 2×2 shifted for structures and 3×3 for energies, which are extrapolated from a Gaussian smearing of 0.2 eV. Each energy had a search for lower electronic states. rev-vdW-DF2's also tested for a magnet, and the other methods have spin only where it found one. Wavenumbers are with the slab held still, so by the reduced mass the stretch of a bond to one of its atoms is too low, by up to about half where that atom is much the lighter. Reactants and products are each at their lowest found, and apart, from runs that aren't among those timed here. Atoms count as bonded within 1.22 times the sum of their covalent radii plus 0.1 Å, and hollows of different stacking aren't told apart.", "search": "The learned potential PET-MAD began 18 scans and 40 guesses with the bonds half made, and refined the lowest, which it also tried at 24 other places. Another learned potential climbed from 32 copies of the lowest tops. DFT tried 2 of the lowest paths, and a lower one may exist. Moves between sites and conformers are taken to be faster than the step. One calculator jumped between all these structures, which is the likely cause of any warning on its trajectory's energy.", "known_errors": ["Against 15 barriers of small molecules on Ru, Rh, Ir and NiAl, derived from measurements (three are those of functionals that match molecular beams, one of them RPBE), the mean absolute error was 0.41 eV (46% of the mean size) in rev-vdW-DF2, 0.50 (55%) in r²SCAN+rVV10, 0.35 (39%) in optB88-vdW and 0.16 (18%) in RPBE. On average rev-vdW-DF2 put the 7 from the gas 0.56 eV (77%) too low, the 5 splittings on the surface 0.29 eV (31%) too low and the 3 recombinations 0.28 eV (22%) too high. In rev-vdW-DF2, 29 differences between them of over 0.2 eV (0.87 on average) were 58% off, and 86% had the right sign. So rev-vdW-DF2 missed our pass mark (0.2 eV and 25%, with differences under 50% off and 85% right in sign). RPBE met it. Trends between faces are barely tested. No measured case had a halogen, a precursor or a large ligand, or was on Mo or a silicide.", "A random 162 steps were searched again on PET-MAD alone, about three times as hard and from another seed. In rev-vdW-DF2 its top was over 0.1 eV lower (about 14% of a typical barrier) in 24, and that much higher in 11. Only 10 of the lower ones were converged saddles that lead to the products, and those were at most 0.5 eV lower.", "As a test of the program alone, VASP made r²SCAN+rVV10 single points on the same structures for 1099 steps of smaller fragments without spin. Its barriers differed from our DFT code's by a mean 0.004 eV (0.6% of their mean size), and by at most 0.03."], "outcome": "The top is a saddle that was converged on DFT's forces, with a negative curvature along its mode. DFT relaxations from its two sides gave the structures before and after it. Those could stop at 0.05 eV/Å, so either may be a shelf and no true minimum.", "top_above_the_reactants_eV": {"rev-vdW-DF2": 1.26, "r²SCAN+rVV10": 1.34, "optB88-vdW": 1.29, "RPBE": 1.32, "range": "0.08 eV, 6% of their mean size (0.08 eV without RPBE)"}, "reaction_energy_eV": {"rev-vdW-DF2": 0.18, "r²SCAN+rVV10": 0.09, "optB88-vdW": 0.32, "RPBE": 0.29, "range": "0.23 eV, 105% of their mean size (0.23 eV without RPBE)", "signs": "agree"}, "rates": {"about": "By transition-state theory, at kT/h over the highest in free energy of the top and the two sides, with no tunnelling, diffusion or count of equivalent paths. Where two fragments meet, a constant is per site, and is to be multiplied by both coverages. The adsorbate's atoms vibrate harmonically on a rigid slab, with imaginary modes and those under 50 cm⁻¹ raised to that, which understates the entropy of what is loosely bound.", "°C": [200, 300, 400], "forward": {"rev-vdW-DF2_zero_point_change_to_the_top_eV": -0.14, "rev-vdW-DF2_prefactor_over_the_top_at_300_°C_per_s": "7.1e+12", "log10_rate_constant_per_s": {"rev-vdW-DF2": [0.8, 3.0, 4.5], "r²SCAN+rVV10": [0.1, 2.3, 3.9], "optB88-vdW": [0.5, 2.7, 4.3], "RPBE": [0.3, 2.5, 4.1], "range": [0.7, 0.7, 0.6], "range_without_RPBE": [0.7, 0.7, 0.6]}}, "backward": {"rev-vdW-DF2_zero_point_change_to_the_top_eV": -0.1, "rev-vdW-DF2_prefactor_over_the_top_at_300_°C_per_s": "1.8e+12", "log10_rate_constant_per_s": {"rev-vdW-DF2": [1.8, 3.6, 4.9], "r²SCAN+rVV10": [0.0, 2.2, 3.6], "optB88-vdW": [3.0, 4.6, 5.7], "RPBE": [2.3, 4.1, 5.3], "range": [3.0, 2.4, 2.1], "range_without_RPBE": [3.0, 2.4, 2.1]}}}, "in_rev-vdW-DF2": {"apart": {"CH3NC(CH)O*": "C to 2 Ru; N to 2 Ru", "O*": "O to 3 Ru", "CH3NC(C)O*": "C to 4 Ru; N to 2 Ru", "OH*": "O to 3 Ru"}, "along_the_path": {"before": {"eV_against_the_top_on_the_structures_mesh": -0.77, "parting_C1–H2_Å": 1.1, "forming_H2–O10_Å": 2.3, "bonded": "C to 2 Ru; N to 2 Ru; O to 2 Ru"}, "top": {"eV_against_the_top_on_the_structures_mesh": 0.0, "parting_C1–H2_Å": 1.39, "forming_H2–O10_Å": 1.25, "bonded": "C to 2 Ru; N to 2 Ru; O to 2 Ru"}, "after": {"eV_against_the_top_on_the_structures_mesh": -0.5, "parting_C1–H2_Å": 2.48, "forming_H2–O10_Å": 0.98, "bonded": "C to 2 Ru; N to 2 Ru; O to 2 Ru"}}, "at_the_top": {"bonds_to_the_slab_Å": {"C1–Ru(s)": [1.98, 1.99], "N5–Ru(s)": [2.12, 2.12], "O10–Ru(s)": [1.99, 1.99]}, "own_bonds_Å": {"C1–H2": 1.39, "C1–C3": 1.47, "C3–O4": 1.22, "C3–N5": 1.47, "N5–C6": 1.48, "H2–O10": 1.25}, "bader_charge_e": -1.42, "bader_charges_e": {"C1": -0.53, "C3": 1.24, "O4": -1.08, "N5": -0.96, "C6": 0.3, "O10": -0.88}, "work_function_eV": {"clean": 5.2, "with_it": 5.62}, "d_band_centre_of_the_bonded_atoms_when_clean_eV": -1.38, "largest_move_of_a_slab_atom_Å": 0.12, "wavenumbers_cm-1": "1529i 63 136 140 222 252 321 340 343 346 389 443 530 593 691 708 788 1011 1018 1074 1080 1117 1241 1368 1390 1416 1654 2884 2977 3008", "structure_Å": "C1 0.00 0.00 1.31; H2 0.02 -1.36 1.62; C3 0.11 1.13 2.24; O4 0.26 1.05 3.44; N5 0.03 2.44 1.58; C6 0.12 3.53 2.58; H7 1.07 3.47 3.12; H8 0.06 4.49 2.05; H9 -0.71 3.45 3.30; O10 -0.01 -2.59 1.39; Ru(s) 1.22 -0.13 -0.24; Ru(s) -1.54 -0.14 0.06; Ru(s) 1.14 2.56 -0.22; Ru(s) -1.49 2.58 0.11; Ru(s) 1.17 -2.88 -0.17; Ru(s) -1.50 -2.88 0.10"}}, "run_times": ["a search for a fragment's poses with the learned potential PET-MAD (65 atoms): 452 s on 16 vCPUs (Intel Xeon).", "a search for a step's saddles with the learned potential PET-MAD (66 atoms): 1,517 s on 16 vCPUs (AMD EPYC).", "rev-vdW-DF2 search for a saddle and its ends in our DFT code, with the learned potential PET-MAD choosing the steps (66 atoms): 743 s on 16 vCPUs (Intel Xeon).", "rev-vdW-DF2 relaxation of a slab in our DFT code (56 atoms): 27 s on 16 vCPUs (AMD EPYC).", "rev-vdW-DF2 single point on a slab in our DFT code, with a search for lower electronic states, 3 runs (56 to 66 atoms): 19 to 454 s each on 16 vCPUs (AMD EPYC, Intel Xeon).", "r²SCAN+rVV10 single point on a slab in our DFT code, with a search for lower electronic states, 2 runs (56 to 66 atoms): 134 to 316 s each on 16 vCPUs (AMD EPYC).", "optB88-vdW single point on a slab in our DFT code, with a search for lower electronic states, 2 runs (56 to 66 atoms): 45 to 155 s each on 16 vCPUs (AMD EPYC, Intel Xeon).", "RPBE single point on a slab in our DFT code, with a search for lower electronic states, 2 runs (56 to 66 atoms): 37 to 65 s each on 16 vCPUs (AMD EPYC, Intel Xeon).", "searches for saddles and their ends with a learned potential, and not DFT (66 atoms): 10 s on one shared H100.", "rev-vdW-DF2 force constants of an adsorbate by finite differences in our DFT code, 2 runs (66 atoms): 451 to 1,065 s each on 16 vCPUs (Intel Xeon)."]}